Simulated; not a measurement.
{"formula": "Sr6As3O2", "space_group": "I4/mmm", "property": "optical response and colour of a metal", "method": {"name": "r²SCAN+rVV10", "program": "dft", "known_error": "In our tests on 21 metals, its reflectance near 633 nm missed the measured one by 4 percentage points in the median, but by 19 to 28 in copper, TiN and AuAl₂, and in an earlier test by 38 in VN."}, "notes": ["The spectrum is that of independent particles, without local fields or spin–orbit coupling. The free electrons' damping isn't calculated, but taken as 0.1 eV. The transitions between bands are smeared by 0.1 eV, and their lifetimes, which would smooth peaks and dips, are left out.", "A reflectance is a flat surface's at normal incidence, and the colour is that of its mirror reflection in daylight. They and ε are means over polarisations. The film is free-standing and has that mean ε, and the sunlight is AM1.5G. The sphere is far smaller than the wavelength, and a value for a range is a mean over photon energy.", "The lowest plasmon is taken as the first energy at which ε₁ rises through zero with an ε₂ under 2, or under 5 if that zero is sharp. The strongest peak of energy loss can lie far higher."], "structure": {"cell": {"a": 4.872, "c": 24.787}, "sites": [["Sr", "4e", 0, 0, 0.302], ["Sr", "8g", 0, 0.5, 0.083], ["As", "2a", 0, 0, 0], ["As", "4e", 0, 0, 0.1737], ["O", "4e", 0, 0, 0.3984]], "relaxed_in": "r²SCAN+rVV10", "starting_structure": "a calculated one from the Alexandria database"}, "values": {"unscreened_plasma_energy_of_free_electrons_eV": 1.57, "least_unscreened_plasma_energy_over_polarisations_eV": 0.71, "polarisation_of_plasmon_and_onset": "across c", "lowest_plasmon_eV": 1.05, "interband_onset_eV": null, "width_of_clear_window_above_plasmon_eV": 1.39, "reflectance_percent": {"450 nm": 21, "550 nm": 16, "633 nm": 14, "650 nm": 14}, "permittivity_at_633_nm": {"ε1": 4.7, "ε2": 0.84}, "interband_ε2": {"0.5 eV": 19, "0.75 eV": 3.6, "1 eV": 5.2, "1.25 eV": 1.3, "1.5 eV": 0.44, "2 eV": 0.83, "3 eV": 1.9, "5 eV": 6.8}, "colour_CIELAB": {"L*": 47, "a*": 0, "b*": -10, "C*": 10}, "sunlight_absorbed_by_an_opaque_piece_percent": 77, "daylight_through_a_10_nm_film_percent": 88, "width_of_hyperbolic_range_eV": 0.15, "absorption_of_a_small_sphere_in_water_um2_per_um3": {"400 to 700 nm": 2.7, "700 to 1350 nm": 8.3}, "mean_interband_ε2_from_800_to_2500_nm": 4.6}, "ground_state": {"method": "r²SCAN+rVV10", "program": "dft", "energy_above_hull_meV_per_atom": 72, "magnetic_order": "none"}, "notes_on_the_results": {"notes": ["The free electrons' plasma energy is 1.57 eV (1.9 across c and 0.7 along c). The plasmon is given for light polarised across c, where the crystal conducts best. With the transitions between bands, the lowest plasmon lies at 1.05 eV, where that polarisation's ε₁ rises through zero and ε₂, with the free electrons' part, is 1.2. By axis, the lowest plasmons are: 1.05 eV across c and 1.44 eV (a zero at 0.80 eV is too damped) along c.", "Up to 8 eV, the mean ε₂ of the transitions between bands has local peaks of 0.83 at 2.0 eV and 7.1 at 5.2 eV. For light polarised across c, the ε₂ of the transitions between bands is already over 1 at 0.3 eV, the lowest energy that is looked at, so no onset is given. But it falls under 1 higher up. Counting only energies below 5 eV, it stays there longest from 1.03 eV, and that stretch ends at 2.44 eV. It stays under 1 from the plasmon up to 2.44 eV, which is a clear window of 1.39 eV.", "At 633 nm, depending on the polarisation, it reflects 15% across c and 12% along c, a contrast of 3 points.", "Between 0.5 and 5 eV, a small sphere of it in water absorbs with its most prominent peak at 0.81 eV, where its cross-section for each volume is 27 μm² per μm³ and ε is −3.3 + 2.4i for the polarisation that absorbs most. By 5 eV that cross-section has risen further, to 39. The sphere's plasmon needs ε₁ near −3.5 and a small ε₂.", "From 1.19 eV to 1.34 eV the crystal is hyperbolic: ε₁ is negative for one polarisation and positive for another, and in both larger in size than ε₂. The loss matters least at 1.28 eV, where ε is 2.0 + 0.60i across c and −3.2 + 2.3i along c. Its lower end is set by the negative ε₁, and just beyond it ε is −5.4 + 5.6i along c. Its upper end is set by the negative ε₁, and just beyond it ε is −1.5 + 1.5i along c."]}, "run_times": {"this_property": ["r²SCAN+rVV10 single point with independent-particle optics (11 atoms, 243 k-points, 170 bands, k·p interpolation between the k-points): 85 s on 4 vCPUs (AMD EPYC)."]}}